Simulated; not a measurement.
{"formula": "Mn2Au8In", "space_group": "C2/m", "property": "magnetic ground state among collinear orders", "method": {"name": "r²SCAN", "program": "dft", "known_error": "On metals of V to Ni other than oxides and halides in our tests, it told rightly whether a magnet has a net moment or is an antiferromagnet in 82 of 96, made strong magnets' net moments 14% too large on average, and gave moments to 13 of 22 that have no magnetic order. Its competing phases and elements may have used any of our builds. Put on one zero, their energies agreed within 0.13 meV per atom in nine of ten, but about one magnetic run in fifty ended in another state."}, "notes": ["The moments are spins alone, and a site's is that within a sphere whose radius is about 0.4 of its atom's shortest bond.", "The values with spin–orbit coupling rest on a further run, with no atom moved and the spins started along c. All the others leave it out.", "Plain r²SCAN's moments in the antiferromagnetic metals that we tested were about right where the measured ones are large, but 1 to 2 μB too high where those are about 2 μB or less. Plain r²SCAN also gives moments, small or large, to many metals that have no magnetic order."], "caution": "Some of these results are doubtful; see the notes after them.", "values": {"magnetic_order": "antiferromagnetic", "kind_of_order_is_decided_in_this_method": true, "net_moment_μB_per_formula_unit": 0.0, "site_moments_μB": {"Mn": [4.27, -4.27]}, "with_spin_orbit": {"sizes_of_spin_moments_μB": {"Mn": 4.26}}, "without_it_on_the_same_k_points": {"sizes_of_spin_moments_μB": {"Mn": 4.27}}, "list_of_orders": [{"order": "parallel spins", "energy_meV_per_magnetic_atom": 0}, {"order": "the ground state's order (spins opposed in all of the Mn–Mn pairs at 3.13 Å, none at 4.96 Å and all at 6.19 Å)", "energy_meV_per_magnetic_atom": 2.6}, {"order": "spins opposed in all of the Mn–Mn pairs at 3.13 Å, none at 4.96 Å and none at 6.19 Å", "energy_meV_per_magnetic_atom": 5.1}, {"order": "spins opposed in none of the Mn–Mn pairs at 3.13 Å, none at 4.96 Å and half at 6.19 Å", "energy_meV_per_magnetic_atom": 7.7}]}, "structure": {"cell": {"a": 14.782, "b": 4.14, "c": 6.552, "beta": 106.66}, "sites": [["Mn", "4i", 0.276, 0, 0.3557], ["Au", "4i", 0.1013, 0, 0.4562], ["Au", "4i", 0.182, 0, 0.9116], ["Au", "4i", 0.3554, 0, 0.8011], ["Au", "4i", 0.4537, 0, 0.277], ["In", "2a", 0, 0, 0]], "relaxed_in": "r²SCAN", "starting_structure": "a calculated one from the Alexandria database"}, "ground_state": {"method": "r²SCAN", "program": "dft", "energy_above_hull_meV_per_atom": 25}, "notes_on_the_results": {"notes": ["By their coarse meshes of k-points, the list's energies can be several meV off.", "Spins are opposed in all of the Mn–Mn pairs at 3.05 Å and in none at 4.14 Å. The spins form (001) layers 1.8 to 4.5 Å apart, two up and two down.", "This is the lowest state found from 13 collinear starts. The list's distances and energies, per Mn, are from rougher runs with fewer k-points, on the structure relaxed from parallel spins. With the two compared states relaxed and with the full k-points, this state lies 13.9 meV per Mn below parallel spins. The list leaves out further states, from +8.3 up.", "This order ends lower than in the list, after a relaxation that strains the crystal by up to 1.7% and shifts atoms by up to 0.05 Å."]}}